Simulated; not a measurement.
{"step": "(Cp)* → CHCHCHCHCH*", "abbreviations": {"Cp": "cyclopentadienyl, C5H5"}, "face": "hexagonal MoSi₂(10-11)", "about": "Part of a network of reactions for the thermal atomic layer deposition of MoSi2 on itself. The slab was cut from the crystal at rev-vdW-DF2's lattice (a = 4.612, c = 6.600 Å), and is 6.8 Å thick, with its lowest 45% of atoms held and Si outermost. In rev-vdW-DF2 it had the lowest surface energy, by only 0.7%, of 24 endings of 6 low-index faces that aren't polar, each in its smallest cell, at chemical potentials midway between those of the film's equilibria with its two neighbouring solids. In rev-vdW-DF2's tests of this slab with Cl, CO and an adatom, a finer k-mesh than the energies' moved an energy of adsorption by up to 0.02 eV (1.5%), a wider cell (where the site was the same) by 0.02 eV (1.3%), and more held layers by 0.03 eV (2.0%), where the percentages are of those energies' mean size. The solid MoSi2 of a cycle's reactions is the usual form, against which this one's static energy is +0.028 eV an atom in rev-vdW-DF2. The film is taken to be this form of the crystal, though it may grow in another, or be amorphous.", "method": "Plane-wave PAW DFT in our DFT code. rev-vdW-DF2 made the structures and vibrations, from starts that learned potentials proposed, and r²SCAN+rVV10, optB88-vdW and RPBE are single points on those structures. optB88-vdW is close kin to rev-vdW-DF2, so their agreement shows little, and RPBE has no dispersion, so it binds large fragments too weakly. A star marks what is adsorbed. Each fragment is alone in its cell on a clean face, where a film that grows is crowded and rough. Energies are electronic, with no zero-point energy unless they say so. The slab is Mo18Si42, with its lowest 27 atoms held, in a cell of 1.07 nm² by 25 Å, with a dipole correction. Its k-mesh is 2×2 shifted for structures and 3×3 for energies, which are extrapolated from a Gaussian smearing of 0.2 eV. Each energy had a search for lower electronic states. rev-vdW-DF2's also tested for a magnet, and the other methods have spin only where it found one. Wavenumbers are with the slab held still, so by the reduced mass the stretch of a bond to one of its atoms is too low, by up to about half where that atom is much the lighter. Reactants and products are each at their lowest found, and apart, from runs that aren't among those timed here. Atoms count as bonded within 1.22 times the sum of their covalent radii plus 0.1 Å, and hollows of different stacking aren't told apart.", "search": "The learned potential PET-MAD began 18 scans and 40 guesses with the bonds half made, and refined the lowest, which it also tried at 24 other places. Another learned potential climbed from 32 copies of the lowest tops. DFT tried 2 of the lowest paths, and a lower one may exist. Moves between sites and conformers are taken to be faster than the step. One calculator jumped between all these structures, which is the likely cause of any warning on its trajectory's energy.", "known_errors": ["Against 15 barriers of small molecules on Ru, Rh, Ir and NiAl, derived from measurements (three are those of functionals that match molecular beams, one of them RPBE), the mean absolute error was 0.41 eV (46% of the mean size) in rev-vdW-DF2, 0.50 (55%) in r²SCAN+rVV10, 0.35 (39%) in optB88-vdW and 0.16 (18%) in RPBE. On average rev-vdW-DF2 put the 7 from the gas 0.56 eV (77%) too low, the 5 splittings on the surface 0.29 eV (31%) too low and the 3 recombinations 0.28 eV (22%) too high. In rev-vdW-DF2, 29 differences between them of over 0.2 eV (0.87 on average) were 58% off, and 86% had the right sign. So rev-vdW-DF2 missed our pass mark (0.2 eV and 25%, with differences under 50% off and 85% right in sign). RPBE met it. Trends between faces are barely tested. No measured case had a halogen, a precursor or a large ligand, or was on Mo or a silicide.", "A random 162 steps were searched again on PET-MAD alone, about three times as hard and from another seed. In rev-vdW-DF2 its top was over 0.1 eV lower (about 14% of a typical barrier) in 24, and that much higher in 11. Only 10 of the lower ones were converged saddles that lead to the products, and those were at most 0.5 eV lower.", "As a test of the program alone, VASP made r²SCAN+rVV10 single points on the same structures for 1099 steps of smaller fragments without spin. Its barriers differed from our DFT code's by a mean 0.004 eV (0.6% of their mean size), and by at most 0.03."], "outcome": "The top is a saddle that was converged on DFT's forces, with a negative curvature along its mode. DFT relaxations from its two sides gave the structures before and after it. Those could stop at 0.05 eV/Å, so either may be a shelf and no true minimum.", "top_above_the_reactants_eV": {"rev-vdW-DF2": 1.03, "r²SCAN+rVV10": 1.02, "optB88-vdW": 1.05, "RPBE": 1.35, "range": "0.33 eV, 30% of their mean size (0.03 eV without RPBE)"}, "reaction_energy_eV": {"rev-vdW-DF2": -0.56, "r²SCAN+rVV10": -0.66, "optB88-vdW": -0.59, "RPBE": -0.29, "range": "0.37 eV, 70% of their mean size (0.10 eV without RPBE)", "signs": "agree"}, "rates": {"about": "By transition-state theory, at kT/h over the highest in free energy of the top and the two sides, with no tunnelling, diffusion or count of equivalent paths. Where two fragments meet, a constant is per site, and is to be multiplied by both coverages. The adsorbate's atoms vibrate harmonically on a rigid slab, with imaginary modes and those under 50 cm⁻¹ raised to that, which understates the entropy of what is loosely bound.", "°C": [200, 300, 400], "forward": {"rev-vdW-DF2_zero_point_change_to_the_top_eV": -0.07, "rev-vdW-DF2_prefactor_over_the_top_at_300_°C_per_s": "5.2e+11", "log10_rate_constant_per_s": {"rev-vdW-DF2": [1.5, 3.3, 4.6], "r²SCAN+rVV10": [1.6, 3.3, 4.6], "optB88-vdW": [1.2, 3.1, 4.4], "RPBE": [-2.0, 0.4, 2.1], "range": [3.6, 2.9, 2.5], "range_without_RPBE": [0.4, 0.2, 0.2]}}, "backward": {"rev-vdW-DF2_zero_point_change_to_the_top_eV": -0.05, "rev-vdW-DF2_prefactor_over_the_top_at_300_°C_per_s": "4.1e+12", "log10_rate_constant_per_s": {"rev-vdW-DF2": [-3.7, -0.8, 1.2], "r²SCAN+rVV10": [-4.8, -1.7, 0.4], "optB88-vdW": [-4.4, -1.4, 0.7], "RPBE": [-4.3, -1.3, 0.8], "range": [1.1, 0.9, 0.8], "range_without_RPBE": [1.1, 0.9, 0.8]}}}, "in_rev-vdW-DF2": {"apart": {"(Cp)*": "C to 1 Si (×2)", "CHCHCHCHCH*": "C to 1 Mo and 1 Si; C to 2 Si"}, "along_the_path": {"before": {"eV_against_the_top_on_the_structures_mesh": -0.39, "parting_C7–C9_Å": 1.55, "bonded": "C to 1 Si; C to 1 Mo and 1 Si (×2)"}, "top": {"eV_against_the_top_on_the_structures_mesh": 0.0, "parting_C7–C9_Å": 2.07, "bonded": "C to 1 Si; C to 1 Mo and 1 Si (×2)"}, "after": {"eV_against_the_top_on_the_structures_mesh": -0.2, "parting_C7–C9_Å": 2.56, "bonded": "C to 1 Si; C to 1 Mo and 1 Si (×2)"}}, "at_the_top": {"bonds_to_the_slab_Å": {"C1–Si(s)": [1.96], "C7–Si(s)": [1.97], "C7–Mo(s)": [2.39], "C9–Si(s)": [1.92], "C9–Mo(s)": [2.35]}, "own_bonds_Å": {"C1–C3": 1.49, "C3–C5": 1.34, "C5–C7": 1.49, "C1–C9": 1.51}, "bader_charge_e": -1.9, "bader_charges_e": {"C1": -0.54, "C3": -0.03, "C5": -0.03, "C7": -0.73, "C9": -0.77}, "work_function_eV": {"clean": 5.07, "with_it": 4.41}, "d_band_centre_of_the_bonded_atoms_when_clean_eV": -0.1, "largest_move_of_a_slab_atom_Å": 0.54, "wavenumbers_cm-1": "361i 142 178 245 281 339 367 475 580 644 698 774 896 934 943 956 994 1017 1049 1110 1127 1149 1209 1325 1582 2896 2899 2939 3065 3089", "structure_Å": "C1 0.00 0.00 1.51; H2 0.90 0.18 2.13; C3 -1.24 0.00 2.34; H4 -1.40 0.76 3.10; C5 -2.14 -0.97 2.08; H6 -3.07 -1.03 2.65; C7 -1.89 -1.95 0.99; H8 -1.58 -2.95 1.37; C9 0.08 -1.33 0.80; H10 0.26 -2.16 1.51; Si(s) 0.03 1.45 0.18; Mo(s) -1.18 -1.27 -1.18; Si(s) -3.50 -2.55 0.03; Si(s) 1.28 -1.85 -0.60"}}, "run_times": ["a search for a fragment's poses with the learned potential PET-MAD (70 atoms): 665 s on 16 vCPUs (AMD EPYC).", "a search for a step's saddles with the learned potential PET-MAD (70 atoms): 662 s on 16 vCPUs (Intel Xeon).", "rev-vdW-DF2 search for a saddle and its ends in our DFT code, with the learned potential PET-MAD choosing the steps, 2 runs (70 atoms): 240 to 380 s each on 16 vCPUs (AMD EPYC, Intel Xeon).", "rev-vdW-DF2 relaxation of a slab in our DFT code (60 atoms): 35 s on 16 vCPUs (Intel Xeon).", "rev-vdW-DF2 single point on a slab in our DFT code, with a search for lower electronic states, 3 runs (60 to 70 atoms): 21 to 289 s each on 16 vCPUs (AMD EPYC, Intel Xeon).", "r²SCAN+rVV10 single point on a slab in our DFT code, with a search for lower electronic states, 2 runs (60 to 70 atoms): 89 to 94 s each on 16 vCPUs (AMD EPYC, Intel Xeon).", "optB88-vdW single point on a slab in our DFT code, with a search for lower electronic states, 2 runs (60 to 70 atoms): 38 to 57 s each on 16 vCPUs (AMD EPYC, Intel Xeon).", "RPBE single point on a slab in our DFT code, with a search for lower electronic states, 2 runs (60 to 70 atoms): 33 to 52 s each on 16 vCPUs (Intel Xeon).", "searches for saddles and their ends with a learned potential, and not DFT (70 atoms): 6 s on one shared H100.", "rev-vdW-DF2 force constants of an adsorbate by finite differences in our DFT code, 2 runs (70 atoms): 422 to 625 s each on 16 vCPUs (Intel Xeon)."]}